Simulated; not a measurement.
{"material": "amorphous SiO₂/largely crystalline HfO₂ with an oxide layer of 75% Ti and 25% Bi", "family": "dipole layers between amorphous silica and largely crystalline hafnia", "design": {"dopant": "Ti", "codopant": "Bi", "share": 25}, "added_cations_1e14_per_cm2": {"Bi": 1.81, "Ti": 5.44}, "method": "Learned potentials made this structure. NEP89 quenched the two films, and PET-MAD relaxed them, and then, with every mass set to 25 u, melted the middle of the stack at 5000 K, held it at 3200 K for 4.5 ps, cooled it to 1400 K in 9 ps and then to 100 K, and relaxed it. r²SCAN at 500 eV (PAW, Γ point, dipole correction) then relaxed it for up to 12 steps, towards 0.12 eV/Å. Atoms tagged 0 stayed where the potentials put them, and those tagged 2 moved as one body. The undoped stacks' and crystalline oxides' values were calculated beforehand in the DFT code, with the same PAW files. A threshold shift is the vacuum step of a blank, which is the same stack with a layer of HfO₂, less this stack's.", "check_against_measurements": "This method missed its check: for six elements, differences between mean shifts were 0.32 V off, where 0.25 was allowed and predicting no change gives 0.44. That supports a large change's direction, and not its size. The other quantities are unchecked. No measured shift was compared for Bi. Measured with Ti alone, in other stacks: about +0.25 V for 1 nm of its oxide (Maeng et al., Applied Physics Letters 96, 082905, 2010).", "limits": "There is no silicon channel, gate metal or fixed charge, and the layer was put at the interface by hand. The potentials have no explicit long-range electrostatics. PET-MAD's energies favour large dipoles more than r²SCAN's do, so it probably exaggerates differences between layers. The slab's free faces can set its gap. The melt's height is fixed by an assumed volume for each oxide, which the added thickness mostly repeats.", "note": "This is one small glass. Its step scatters from glass to glass by 0.6 to 1.2 V, depending on the layer, so only the mean of many is a prediction. A state's shares are as the DFT code divides it among the atoms, and another division would give other shares.", "zero_of_the_shifts": "The blank only adds HfO₂ to HfO₂, which should shift nothing, yet its vacuum step lies 0.26 ± 0.05 V from that of the stack with no layer, for an unknown cause. So the zero of these shifts is unsure by about that much, and those from the blank were mostly more negative than the measured ones.", "threshold_shift_of_all_cells_V": {"mean": -0.28, "standard_error": 0.057, "cells": 126, "mean_from_the_stack_with_no_layer": -0.018}, "r2SCAN": {"vacuum_step_hafnia_less_silica_eV": -1.097, "slab_gap_eV": 3.308, "highest_filled_state_shares": {"O": 0.95, "Si": 0.0, "Hf": 0.05, "Bi": 0.0, "Ti": 0.0}, "lowest_empty_state_shares": {"O": 0.22, "Si": 0.0, "Hf": 0.04, "Bi": 0.03, "Ti": 0.71}, "threshold_shift_V": -0.318, "largest_force_left_eV_per_angstrom": 0.074, "dopants": {"Bi": {"effective_coordination_number": 3.97, "oxygen_bond_angstrom": 2.255, "share_of_its_oxygens_on_Si": 0.3, "share_of_its_oxygens_on_Hf": 0.8}, "Ti": {"effective_coordination_number": 4.3, "oxygen_bond_angstrom": 1.859, "share_of_its_oxygens_on_Si": 0.28, "share_of_its_oxygens_on_Hf": 0.68}}, "Si_O_Si_bridges": 43, "oxygens_on_one_Si": 10, "O_O_bonds": 0}, "structure_from_the_learned_potentials": {"cell_angstrom": [10.5, 10.5, 29.0], "elements": "O O O O O Si Si O Si Si Si O Si Si O O O Si O Si Si O O Si Si Si O O O O O Si O O O O O O O O Si O O O Si O O O O O O O O Si O O O Si Si O Si Si Si O Si O Si O O O O O Hf O O O Hf O Hf O O O O O O O Hf O O O Hf Hf O O O O Hf O O O O O O Hf Hf O Hf O Hf O O Hf O O Hf Hf O O Hf O Hf O Hf O Hf O Hf O O Hf O Hf O O Hf O O O O O O O Hf Hf Bi O O Ti O Ti Ti Bi O Ti Ti O O O Ti O O O O O O O O", "tags": "10101100000011110010110100110001001100111010000101011100101101001011011021122222121211221221222121211111111222211122211221121112221212122121121111111111111111111111111", "positions_angstrom": [[10.419, 5.271, 12.223], [6.463, 9.793, 5.212], [7.666, 4.522, 11.986], [7.145, 3.904, 5.592], [3.936, 3.732, 14.137], [9.313, 0.914, 8.985], [5.062, 9.721, 6.05], [4.737, 3.018, 6.136], [2.286, 0.317, 6.129], [1.471, 7.931, 7.398], [6.609, 5.971, 8.485], [3.157, 4.156, 7.866], [6.169, 4.811, 11.322], [8.965, 5.401, 11.505], [1.562, 8.138, 9.012], [2.478, 5.817, 12.94], [5.326, 6.929, 8.11], [5.747, 4.28, 6.327], [1.338, 7.502, 11.439], [3.699, 2.698, 7.325], [1.012, 6.43, 12.634], [5.41, 3.525, 10.662], [3.79, 0.089, 5.493], [4.098, 2.159, 14.399], [8.681, 3.822, 6.16], [6.807, 9.943, 8.479], [9.91, 10.31, 10.022], [3.936, 7.871, 10.485], [4.597, 8.189, 5.94], [6.177, 4.528, 7.878], [0.676, 4.201, 8.504], [4.218, 2.579, 10.072], [8.748, 3.639, 7.78], [8.982, 10.395, 5.272], [2.438, 5.815, 9.806], [6.544, 5.851, 10.095], [1.889, 9.407, 6.841], [8.011, 6.479, 7.764], [9.696, 2.324, 9.696], [7.687, 0.735, 8.934], [2.177, 4.401, 9.116], [4.516, 2.015, 8.544], [8.472, 2.298, 14.895], [9.978, 0.842, 7.488], [9.97, 1.032, 5.873], [5.452, 10.163, 7.589], [8.366, 7.775, 5.449], [2.732, 3.286, 10.165], [2.732, 6.909, 7.146], [0.477, 0.221, 14.5], [0.962, 0.732, 5.265], [4.401, 9.68, 12.148], [6.157, 9.285, 9.833], [2.383, 7.383, 10.194], [9.45, 2.54, 5.513], [2.49, 1.681, 7.003], [7.748, 7.628, 14.188], [7.912, 9.303, 5.79], [5.214, 8.751, 11.073], [6.403, 8.257, 12.092], [9.066, 6.73, 6.504], [7.927, 8.044, 12.62], [4.341, 6.862, 6.8], [4.889, 5.607, 5.896], [3.296, 0.362, 12.062], [9.337, 5.275, 5.822], [9.717, 3.787, 9.032], [3.131, 1.157, 13.486], [0.046, 7.358, 6.834], [5.242, 5.474, 12.466], [9.211, 4.97, 9.975], [7.828, 9.237, 7.424], [9.646, 9.23, 22.248], [9.559, 0.45, 18.127], [1.556, 7.481, 17.976], [0.259, 0.48, 21.969], [6.978, 7.479, 23.34], [5.826, 2.23, 23.779], [4.387, 2.228, 22.259], [3.018, 9.221, 23.721], [9.367, 9.358, 20.125], [0.574, 5.73, 23.785], [1.583, 4.032, 17.872], [5.827, 5.733, 23.779], [0.171, 5.567, 16.325], [4.162, 2.176, 20.159], [6.978, 3.98, 23.345], [3.017, 5.724, 23.733], [1.628, 9.199, 19.978], [0.26, 3.978, 21.972], [9.643, 2.23, 22.251], [1.999, 0.474, 15.934], [2.981, 0.478, 21.774], [5.506, 3.978, 21.963], [3.018, 2.22, 23.738], [4.493, 9.264, 16.282], [9.645, 5.73, 22.248], [1.613, 0.186, 17.891], [0.574, 2.227, 23.788], [1.695, 2.181, 19.647], [6.345, 1.89, 16.922], [3.496, 1.766, 15.847], [6.939, 5.34, 18.968], [2.975, 4.018, 19.585], [0.16, 5.742, 18.377], [4.183, 9.179, 20.023], [8.167, 0.539, 19.654], [5.508, 7.476, 21.953], [4.389, 5.726, 22.258], [2.984, 7.466, 21.773], [8.265, 2.234, 23.717], [2.848, 7.351, 19.694], [0.462, 7.272, 13.874], [1.792, 8.935, 15.714], [1.726, 7.475, 23.358], [1.725, 3.975, 23.364], [8.234, 3.98, 21.76], [4.648, 7.092, 14.82], [3.126, 7.583, 16.322], [8.234, 0.484, 21.76], [6.975, 0.48, 23.342], [4.075, 5.71, 20.166], [0.197, 9.172, 18.608], [8.265, 9.23, 23.709], [0.224, 2.255, 18.294], [9.453, 2.185, 20.1], [2.86, 0.447, 19.681], [2.982, 3.968, 21.78], [0.575, 9.228, 23.786], [4.391, 9.226, 22.251], [1.611, 5.67, 19.796], [1.727, 0.476, 23.36], [4.11, 7.579, 18.101], [0.262, 7.48, 21.964], [8.118, 3.982, 19.65], [5.826, 9.23, 23.772], [8.266, 5.734, 23.712], [9.372, 5.687, 20.077], [8.236, 7.478, 21.757], [9.515, 3.897, 18.178], [1.81, 10.339, 11.694], [5.504, 0.48, 21.957], [10.281, 2.149, 14.252], [6.196, 8.384, 15.408], [7.667, 7.305, 19.334], [4.359, 3.669, 18.142], [8.613, 6.969, 11.64], [5.153, 9.247, 18.205], [2.804, 5.657, 15.677], [6.956, 1.402, 15.322], [3.985, 5.524, 13.844], [10.0, 8.717, 14.914], [6.673, 9.859, 19.079], [1.426, 4.426, 15.933], [10.457, 10.393, 11.754], [5.631, 1.768, 14.131], [4.326, 0.506, 18.241], [9.518, 7.536, 18.109], [5.289, 2.2, 18.424], [0.687, 2.092, 16.258], [0.898, 3.75, 14.314], [10.089, 1.49, 12.332], [6.576, 8.07, 17.272], [6.903, 2.281, 19.476], [9.104, 9.25, 12.725], [7.177, 10.115, 15.209], [4.045, 1.303, 11.005]]}, "structure_after_r2SCAN": {"cell_angstrom": [10.5, 10.5, 29.0], "elements": "O O O O O Si Si O Si Si Si O Si Si O O O Si O Si Si O O Si Si Si O O O O O Si O O O O O O O O Si O O O Si O O O O O O O O Si O O O Si Si O Si Si Si O Si O Si O O O O O Hf O O O Hf O Hf O O O O O O O Hf O O O Hf Hf O O O O Hf O O O O O O Hf Hf O Hf O Hf O O Hf O O Hf Hf O O Hf O Hf O Hf O Hf O Hf O O Hf O Hf O O Hf O O O O O O O Hf Hf Bi O O Ti O Ti Ti Bi O Ti Ti O O O Ti O O O O O O O O", "tags": "10101100000011110010110100110001001100111010000101011100101101001011011021122222121211221221222121211111111222211122211221121112221212122121121111111111111111111111111", "positions_angstrom": [[10.436, 5.129, 12.207], [6.463, 9.793, 5.212], [7.679, 4.433, 11.962], [7.145, 3.904, 5.592], [4.047, 3.439, 14.129], [9.321, 0.875, 8.988], [5.062, 9.721, 6.05], [4.737, 3.018, 6.136], [2.286, 0.317, 6.129], [1.471, 7.931, 7.398], [6.609, 5.971, 8.485], [3.157, 4.156, 7.866], [6.19, 4.727, 11.295], [8.986, 5.298, 11.489], [1.565, 8.108, 9.025], [2.49, 5.562, 12.917], [5.326, 6.929, 8.11], [5.747, 4.28, 6.327], [1.381, 7.382, 11.474], [3.699, 2.698, 7.325], [1.06, 6.252, 12.623], [5.437, 3.439, 10.643], [3.79, 0.089, 5.493], [4.16, 1.86, 14.388], [8.681, 3.822, 6.16], [6.807, 9.943, 8.479], [9.905, 10.22, 9.976], [3.955, 7.808, 10.461], [4.597, 8.189, 5.94], [6.177, 4.528, 7.878], [0.676, 4.201, 8.504], [4.212, 2.533, 10.076], [8.748, 3.639, 7.78], [8.982, 10.395, 5.272], [2.459, 5.777, 9.795], [6.532, 5.808, 10.092], [1.889, 9.407, 6.841], [8.011, 6.479, 7.764], [9.728, 2.279, 9.693], [7.689, 0.73, 8.945], [2.178, 4.368, 9.117], [4.516, 2.015, 8.544], [8.563, 1.893, 14.863], [9.978, 0.842, 7.488], [9.97, 1.032, 5.873], [5.452, 10.163, 7.589], [8.366, 7.775, 5.449], [2.731, 3.248, 10.16], [2.732, 6.909, 7.146], [0.615, -0.156, 14.425], [0.962, 0.732, 5.265], [4.458, 9.6, 12.111], [6.187, 9.232, 9.816], [2.397, 7.335, 10.194], [9.45, 2.54, 5.513], [2.49, 1.681, 7.003], [7.798, 7.331, 14.105], [7.912, 9.303, 5.79], [5.252, 8.663, 11.043], [6.439, 8.14, 12.055], [9.066, 6.73, 6.504], [7.955, 7.89, 12.583], [4.341, 6.862, 6.8], [4.889, 5.607, 5.896], [3.312, 0.236, 11.998], [9.337, 5.275, 5.822], [9.73, 3.738, 9.021], [3.128, 0.958, 13.451], [0.046, 7.358, 6.834], [5.249, 5.339, 12.45], [9.204, 4.911, 9.954], [7.828, 9.237, 7.424], [9.83, 8.723, 22.248], [9.708, -0.041, 18.096], [1.707, 6.97, 17.987], [0.442, -0.026, 21.968], [7.161, 6.973, 23.339], [6.01, 1.723, 23.778], [4.57, 1.722, 22.259], [3.202, 8.715, 23.721], [9.565, 8.875, 20.105], [0.758, 5.224, 23.784], [1.761, 3.552, 17.864], [6.01, 5.227, 23.778], [0.272, 5.081, 16.34], [4.353, 1.68, 20.162], [7.162, 3.474, 23.344], [3.2, 5.218, 23.732], [1.817, 8.721, 19.93], [0.443, 3.472, 21.972], [9.827, 1.724, 22.251], [2.106, 0.096, 15.941], [3.164, -0.028, 21.773], [5.69, 3.472, 21.962], [3.201, 1.714, 23.737], [4.573, 8.861, 16.288], [9.828, 5.224, 22.247], [1.751, -0.16, 17.923], [0.758, 1.721, 23.788], [1.873, 1.728, 19.696], [6.47, 1.446, 16.89], [3.585, 1.417, 15.834], [7.147, 4.824, 18.915], [3.152, 3.53, 19.585], [0.325, 5.249, 18.394], [4.374, 8.696, 20.02], [8.353, 0.042, 19.646], [5.691, 6.97, 21.953], [4.573, 5.22, 22.258], [3.168, 6.96, 21.772], [8.449, 1.727, 23.716], [3.031, 6.854, 19.694], [0.538, 7.05, 13.904], [1.8, 8.572, 15.86], [1.91, 6.969, 23.358], [1.908, 3.468, 23.364], [8.418, 3.473, 21.759], [4.685, 6.745, 14.807], [3.185, 7.196, 16.347], [8.418, -0.022, 21.759], [7.158, -0.026, 23.342], [4.261, 5.222, 20.15], [0.372, 8.694, 18.576], [8.449, 8.724, 23.709], [0.415, 1.762, 18.322], [9.642, 1.678, 20.092], [3.027, -0.016, 19.688], [3.165, 3.461, 21.78], [0.759, 8.721, 23.785], [4.575, 8.72, 22.25], [1.786, 5.176, 19.807], [1.91, -0.03, 23.36], [4.246, 7.118, 18.074], [0.446, 6.974, 21.964], [8.307, 3.472, 19.649], [6.01, 8.723, 23.772], [8.45, 5.227, 23.711], [9.539, 5.192, 20.077], [8.42, 6.971, 21.756], [9.695, 3.398, 18.186], [1.862, 10.172, 11.57], [5.688, -0.026, 21.957], [10.382, 1.777, 14.259], [6.257, 7.991, 15.388], [7.82, 6.783, 19.307], [4.529, 3.17, 18.145], [8.659, 6.871, 11.563], [5.3, 8.795, 18.205], [2.871, 5.302, 15.655], [7.022, 1.018, 15.26], [4.003, 5.239, 13.823], [10.0, 8.477, 14.889], [6.822, 9.444, 19.035], [1.558, 3.999, 15.928], [10.506, 10.174, 11.694], [5.674, 1.413, 14.096], [4.46, 0.044, 18.23], [9.675, 7.039, 18.124], [5.464, 1.709, 18.431], [0.774, 1.646, 16.243], [1.009, 3.361, 14.304], [10.159, 1.249, 12.306], [6.698, 7.637, 17.217], [7.094, 1.792, 19.448], [9.132, 9.081, 12.732], [7.227, 9.731, 15.17], [4.029, 1.238, 10.98]]}, "run_times": ["melt and quench of 2 cells with the learned potential PET-MAD, 64 runs (167 atoms): 2,158 to 6,281 s each on 4 vCPUs (AMD EPYC, Intel Xeon).", "r²SCAN relaxation, 128 runs (167 atoms): 103 to 1,185 s each on 16 vCPUs (AMD EPYC, Intel Xeon).", "HSE06 single point, 4 runs (167 atoms): 488 to 725 s each on 16 vCPUs (AMD EPYC, Intel Xeon)."]}